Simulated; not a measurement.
{"material": "amorphous SiO₂/largely crystalline HfO₂ with an oxide layer of 75% Lu and 25% Ba", "family": "dipole layers between amorphous silica and largely crystalline hafnia", "design": {"dopant": "Lu", "codopant": "Ba", "share": 25}, "added_cations_1e14_per_cm2": {"Ba": 1.81, "Lu": 5.44}, "method": "Learned potentials made this structure. NEP89 quenched the two films, and PET-MAD relaxed them, and then, with every mass set to 25 u, melted the middle of the stack at 5000 K, held it at 3200 K for 4.5 ps, cooled it to 1400 K in 9 ps and then to 100 K, and relaxed it. r²SCAN at 500 eV (PAW, Γ point, dipole correction) then relaxed it for up to 12 steps, towards 0.12 eV/Å. Atoms tagged 0 stayed where the potentials put them, and those tagged 2 moved as one body. The undoped stacks' and crystalline oxides' values were calculated beforehand in the DFT code, with the same PAW files. A threshold shift is the vacuum step of a blank, which is the same stack with a layer of HfO₂, less this stack's.", "check_against_measurements": "This method missed its check: for six elements, differences between mean shifts were 0.32 V off, where 0.25 was allowed and predicting no change gives 0.44. That supports a large change's direction, and not its size. The other quantities are unchecked. No measured shift was compared for Ba. No measured shift was compared for Lu.", "limits": "There is no silicon channel, gate metal or fixed charge, and the layer was put at the interface by hand. The potentials have no explicit long-range electrostatics. PET-MAD's energies favour large dipoles more than r²SCAN's do, so it probably exaggerates differences between layers. The slab's free faces can set its gap. The melt's height is fixed by an assumed volume for each oxide, which the added thickness mostly repeats.", "note": "This is one small glass. Its step scatters from glass to glass by 0.6 to 1.2 V, depending on the layer, so only the mean of many is a prediction. A state's shares are as the DFT code divides it among the atoms, and another division would give other shares.", "zero_of_the_shifts": "The blank only adds HfO₂ to HfO₂, which should shift nothing, yet its vacuum step lies 0.26 ± 0.05 V from that of the stack with no layer, for an unknown cause. So the zero of these shifts is unsure by about that much, and those from the blank were mostly more negative than the measured ones.", "threshold_shift_of_all_cells_V": {"mean": -0.548, "standard_error": 0.073, "cells": 128, "mean_from_the_stack_with_no_layer": -0.284}, "r2SCAN": {"vacuum_step_hafnia_less_silica_eV": -1.393, "slab_gap_eV": 3.417, "highest_filled_state_shares": {"Si": 0.01, "O": 0.85, "Hf": 0.0, "Lu": 0.13, "Ba": 0.0}, "lowest_empty_state_shares": {"Si": 0.0, "O": 0.43, "Hf": 0.57, "Lu": 0.0, "Ba": 0.0}, "threshold_shift_V": -0.08, "largest_force_left_eV_per_angstrom": 0.063, "dopants": {"Ba": {"effective_coordination_number": 6.09, "oxygen_bond_angstrom": 2.75, "share_of_its_oxygens_on_Si": 0.69, "share_of_its_oxygens_on_Hf": 0.38}, "Lu": {"effective_coordination_number": 4.88, "oxygen_bond_angstrom": 2.188, "share_of_its_oxygens_on_Si": 0.5, "share_of_its_oxygens_on_Hf": 0.5}}, "Si_O_Si_bridges": 40, "oxygens_on_one_Si": 16, "O_O_bonds": 0}, "structure_from_the_learned_potentials": {"cell_angstrom": [10.5, 10.5, 29.0], "elements": "Si Si O O O O O Si O O Si O O O Si O O O Si O O Si Si O O O O Si O O O O Si O Si O Si O Si O O O O O Si O Si Si Si O O Si Si O O O O O O Si O O O O O Si O Si Si O Si O O O O Hf O Hf Hf Hf O O O O O O Hf Hf Hf O O O Hf Hf Hf O O O O O Hf O O O O Hf Hf O O Hf O Hf O O O Hf Hf O O O Hf Hf O O Hf O Hf Hf O Hf O Hf O O O O O O O O O O O O O Lu O Lu O O O O Lu O Ba O Lu Lu Ba O O Lu O", "tags": "0001110101000000110010010001101100011110110111111000000001011011000101102221221221121121121221121121222211112222121212121211112221221111111122221111111111111111111", "positions_angstrom": [[7.484, 8.54, 6.056], [7.099, 0.85, 6.044], [1.597, 6.34, 5.713], [4.94, 10.412, 11.556], [2.208, 5.66, 12.368], [6.451, 1.695, 11.587], [4.735, 9.194, 8.722], [5.939, 9.833, 16.848], [6.748, 2.186, 5.178], [9.567, 2.556, 11.285], [2.865, 2.581, 6.181], [6.34, 3.605, 7.288], [8.898, 7.745, 6.102], [1.711, 3.65, 5.744], [1.023, 4.974, 6.355], [5.766, 0.5, 6.944], [8.252, 7.416, 13.146], [6.002, 4.943, 12.2], [5.43, 6.338, 5.819], [4.28, 2.982, 5.54], [4.277, 2.392, 12.836], [6.027, 9.98, 8.194], [9.657, 0.68, 7.874], [10.081, 4.544, 9.747], [5.428, 6.012, 7.434], [2.886, 7.628, 7.67], [1.308, 4.886, 7.957], [2.784, 5.655, 10.875], [1.441, 6.393, 10.108], [9.919, 5.189, 6.163], [6.687, 0.18, 9.485], [10.193, 4.454, 13.1], [6.574, 5.019, 8.071], [10.076, 2.051, 8.669], [5.82, 3.424, 5.747], [1.496, 2.593, 10.109], [4.734, 1.587, 11.556], [1.994, 10.424, 14.33], [7.904, 7.899, 11.639], [6.456, 7.503, 5.39], [4.041, 1.946, 10.143], [9.168, 7.381, 10.781], [7.07, 8.876, 7.604], [6.208, 0.54, 18.022], [5.761, 5.873, 10.945], [6.289, 5.008, 9.644], [9.745, 2.941, 12.877], [0.59, 0.722, 14.48], [6.554, 0.099, 11.082], [3.097, 2.569, 7.78], [2.08, 8.963, 5.584], [1.762, 10.338, 6.414], [2.645, 7.499, 6.066], [8.332, 1.097, 7.064], [2.472, 10.2, 7.858], [7.482, 9.965, 5.244], [10.321, 6.966, 8.114], [2.444, 8.865, 10.006], [4.007, 6.961, 5.376], [0.467, 5.693, 9.033], [4.516, 10.104, 16.183], [2.395, 1.121, 5.66], [9.615, 10.067, 9.017], [3.188, 4.395, 9.921], [0.201, 0.15, 6.744], [9.241, 6.435, 6.992], [7.943, 5.784, 7.684], [10.405, 2.917, 9.956], [3.154, 8.936, 8.592], [7.589, 9.55, 11.716], [2.929, 2.876, 9.398], [5.884, 4.93, 5.092], [5.624, 4.169, 21.892], [5.626, 7.67, 21.885], [8.152, 0.676, 22.086], [2.543, 8.812, 18.719], [8.149, 7.674, 22.083], [4.368, 0.669, 23.469], [8.185, 0.906, 19.067], [9.617, 4.172, 23.481], [2.898, 7.666, 22.076], [6.384, 5.889, 20.044], [1.555, 2.54, 20.285], [0.377, 0.682, 21.888], [8.999, 7.028, 16.582], [2.067, 8.858, 16.771], [4.369, 4.168, 23.475], [0.12, 4.123, 19.78], [5.971, 7.91, 19.516], [5.658, 2.422, 23.849], [1.762, 5.352, 20.08], [0.373, 4.17, 21.898], [9.618, 7.673, 23.47], [5.258, 3.254, 16.59], [5.192, 0.692, 19.886], [3.218, 2.415, 23.904], [6.856, 3.952, 17.95], [9.644, 2.184, 19.61], [0.409, 9.424, 23.832], [8.04, 7.68, 19.14], [1.786, 9.42, 22.365], [0.375, 7.668, 21.888], [2.902, 0.673, 22.079], [3.219, 9.418, 23.89], [6.847, 9.707, 20.246], [0.735, 0.81, 19.755], [5.753, 3.94, 19.665], [1.46, 9.423, 20.332], [8.468, 5.928, 23.903], [9.621, 0.674, 23.473], [5.628, 0.68, 21.89], [1.782, 2.42, 22.378], [6.399, 2.083, 15.377], [5.657, 9.421, 23.837], [4.392, 2.432, 19.785], [7.034, 5.922, 22.374], [2.648, 0.424, 16.323], [8.149, 4.173, 22.095], [0.202, 7.434, 14.506], [3.219, 5.922, 23.901], [9.844, 7.836, 19.956], [7.036, 9.424, 22.373], [6.925, 2.201, 20.194], [6.535, 7.3, 11.034], [8.148, 1.182, 15.418], [10.214, 4.64, 17.951], [4.366, 7.667, 23.464], [1.781, 5.917, 22.377], [8.47, 9.423, 23.901], [2.824, 5.558, 18.414], [0.408, 5.924, 23.849], [7.034, 2.424, 22.38], [3.827, 7.172, 18.852], [4.287, 9.464, 19.641], [9.571, 10.0, 19.441], [5.999, 8.4, 17.586], [9.462, 5.818, 20.116], [2.14, 5.601, 16.589], [0.841, 7.507, 18.679], [3.583, 2.23, 16.346], [8.47, 2.422, 23.908], [5.657, 5.921, 23.841], [0.41, 2.419, 23.852], [2.898, 4.169, 22.092], [9.65, 10.404, 14.588], [8.351, 5.688, 18.124], [0.681, 8.545, 12.033], [0.28, 8.682, 10.031], [8.667, 1.391, 17.228], [2.153, 0.401, 18.34], [5.072, 4.346, 15.048], [4.203, 6.458, 10.84], [8.792, 8.318, 14.946], [7.197, 9.875, 15.744], [2.33, 3.877, 14.492], [0.863, 1.45, 15.901], [10.476, 6.608, 12.602], [0.705, 7.104, 16.497], [3.008, 8.709, 12.623], [4.382, 4.414, 18.202], [0.446, 1.911, 13.365], [6.166, 3.343, 13.484], [8.406, 2.533, 13.75]]}, "structure_after_r2SCAN": {"cell_angstrom": [10.5, 10.5, 29.0], "elements": "Si Si O O O O O Si O O Si O O O Si O O O Si O O Si Si O O O O Si O O O O Si O Si O Si O Si O O O O O Si O Si Si Si O O Si Si O O O O O O Si O O O O O Si O Si Si O Si O O O O Hf O Hf Hf Hf O O O O O O Hf Hf Hf O O O Hf Hf Hf O O O O O Hf O O O O Hf Hf O O Hf O Hf O O O Hf Hf O O O Hf Hf O O Hf O Hf Hf O Hf O Hf O O O O O O O O O O O O O Lu O Lu O O O O Lu O Ba O Lu Lu Ba O O Lu O", "tags": "0001110101000000110010010001101100011110110111111000000001011011000101102221221221121121121221121121222211112222121212121211112221221111111122221111111111111111111", "positions_angstrom": [[7.484, 8.54, 6.056], [7.099, 0.85, 6.044], [1.597, 6.34, 5.713], [5.016, 10.383, 11.55], [2.3, 5.669, 12.334], [6.523, 1.67, 11.562], [4.735, 9.194, 8.722], [6.113, 9.748, 16.797], [6.748, 2.186, 5.178], [9.62, 2.514, 11.272], [2.865, 2.581, 6.181], [6.34, 3.605, 7.288], [8.898, 7.745, 6.102], [1.711, 3.65, 5.744], [1.023, 4.974, 6.355], [5.766, 0.5, 6.944], [8.335, 7.368, 13.136], [6.023, 4.912, 12.207], [5.43, 6.338, 5.819], [4.28, 2.982, 5.54], [4.383, 2.356, 12.839], [6.027, 9.98, 8.194], [9.657, 0.68, 7.874], [10.113, 4.538, 9.763], [5.428, 6.012, 7.434], [2.886, 7.628, 7.67], [1.308, 4.886, 7.957], [2.844, 5.647, 10.828], [1.489, 6.379, 10.086], [9.919, 5.189, 6.163], [6.718, 0.167, 9.472], [10.359, 4.368, 13.08], [6.574, 5.019, 8.071], [10.076, 2.051, 8.669], [5.82, 3.424, 5.747], [1.526, 2.572, 10.103], [4.805, 1.556, 11.544], [2.149, 10.346, 14.262], [7.972, 7.855, 11.635], [6.456, 7.503, 5.39], [4.07, 1.918, 10.151], [9.234, 7.348, 10.765], [7.07, 8.876, 7.604], [6.399, 0.44, 17.965], [5.809, 5.84, 10.944], [6.321, 4.975, 9.645], [9.88, 2.867, 12.853], [0.745, 0.642, 14.417], [6.625, 0.069, 11.067], [3.097, 2.569, 7.78], [2.08, 8.963, 5.584], [1.762, 10.338, 6.414], [2.645, 7.499, 6.066], [8.332, 1.097, 7.064], [2.472, 10.2, 7.858], [7.482, 9.965, 5.244], [10.321, 6.966, 8.114], [2.475, 8.85, 10.014], [4.007, 6.961, 5.376], [0.474, 5.699, 9.034], [4.689, 10.019, 16.136], [2.395, 1.121, 5.66], [9.612, 10.067, 9.015], [3.231, 4.373, 9.899], [0.201, 0.15, 6.744], [9.241, 6.435, 6.992], [7.943, 5.784, 7.684], [10.44, 2.911, 9.945], [3.154, 8.936, 8.592], [7.657, 9.508, 11.694], [2.961, 2.851, 9.396], [5.884, 4.93, 5.092], [5.827, 4.063, 21.833], [5.829, 7.563, 21.826], [8.354, 0.569, 22.027], [2.742, 8.708, 18.646], [8.351, 7.568, 22.024], [4.57, 0.563, 23.41], [8.386, 0.781, 19.041], [9.82, 4.065, 23.422], [3.1, 7.56, 22.017], [6.572, 5.783, 19.993], [1.755, 2.422, 20.228], [0.58, 0.576, 21.829], [9.181, 6.944, 16.569], [2.25, 8.746, 16.696], [4.572, 4.061, 23.416], [0.32, 4.007, 19.725], [6.169, 7.807, 19.448], [5.86, 2.315, 23.79], [1.969, 5.233, 20.024], [0.576, 4.063, 21.839], [9.82, 7.566, 23.411], [5.409, 3.171, 16.55], [5.391, 0.584, 19.828], [3.421, 2.309, 23.845], [7.044, 3.849, 17.891], [9.845, 2.067, 19.561], [0.612, 9.318, 23.773], [8.228, 7.567, 19.094], [1.988, 9.314, 22.306], [0.578, 7.562, 21.828], [3.104, 0.566, 22.02], [3.421, 9.311, 23.831], [7.042, 9.61, 20.182], [0.94, 0.696, 19.7], [5.953, 3.836, 19.608], [1.696, 9.331, 20.277], [8.67, 5.821, 23.844], [9.824, 0.567, 23.413], [5.831, 0.573, 21.831], [1.984, 2.313, 22.319], [6.581, 2.02, 15.365], [5.86, 9.314, 23.778], [4.601, 2.327, 19.727], [7.236, 5.816, 22.315], [2.814, 0.336, 16.251], [8.352, 4.066, 22.036], [0.334, 7.33, 14.481], [3.422, 5.816, 23.841], [10.034, 7.721, 19.905], [7.239, 9.318, 22.314], [7.128, 2.098, 20.138], [6.598, 7.256, 11.048], [8.323, 1.105, 15.394], [10.426, 4.546, 17.892], [4.569, 7.56, 23.405], [1.984, 5.81, 22.318], [8.673, 9.316, 23.842], [3.015, 5.464, 18.353], [0.611, 5.818, 23.79], [7.236, 2.317, 22.321], [4.025, 7.067, 18.788], [4.482, 9.366, 19.57], [9.774, 9.874, 19.426], [6.195, 8.312, 17.524], [9.66, 5.701, 20.063], [2.363, 5.504, 16.514], [1.047, 7.404, 18.634], [3.75, 2.132, 16.294], [8.672, 2.316, 23.849], [5.86, 5.814, 23.782], [0.612, 2.313, 23.792], [3.101, 4.062, 22.033], [9.812, 10.325, 14.553], [8.544, 5.571, 18.073], [0.756, 8.514, 12.049], [0.316, 8.707, 10.065], [8.879, 1.223, 17.199], [2.33, 0.29, 18.257], [5.224, 4.276, 15.022], [4.266, 6.443, 10.785], [8.938, 8.241, 14.938], [7.358, 9.806, 15.68], [2.486, 3.793, 14.426], [1.038, 1.394, 15.825], [10.593, 6.541, 12.572], [0.892, 6.979, 16.452], [3.133, 8.609, 12.597], [4.565, 4.32, 18.163], [0.582, 1.817, 13.288], [6.311, 3.274, 13.46], [8.55, 2.477, 13.734]]}, "run_times": ["melt and quench of 2 cells with the learned potential PET-MAD, 64 runs (163 atoms): 1,997 to 6,034 s each on 4 vCPUs (AMD EPYC, Intel Xeon).", "r²SCAN relaxation, 128 runs (163 atoms): 150 to 2,032 s each on 16 vCPUs (AMD EPYC, Intel Xeon).", "HSE06 single point, 4 runs (163 atoms): 460 to 1,134 s each on 16 vCPUs (AMD EPYC, Intel Xeon)."]}